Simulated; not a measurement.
{"formula": "BaLaAuO3", "space_group": "Cmcm", "property": "Mössbauer parameters", "of": {"nucleus": "197Au"}, "method": {"name": "r²SCAN", "program": "dft", "known_error": "Those of linear gold(I) were 11 to 38% too small, and those of square-planar gold(III) up to 1.9 mm/s off, most of all where the measured one is near zero."}, "notes": ["Spin–orbit coupling is left out, which can move the gradients at and beside Au. In our tests it moved some heavy elements' by next to nothing, and Bi's in Bi₂Se₃ by over half.", "The line was fitted to shifts from −1.47 to +2.45 mm/s, so one outside that range may be further off.", "The remaining notes are on the crystal's structure and ground state.", "In our tests on compounds of Rh, Ir, Pd, Pt or Au with oxygen or a halogen, the gap in r²SCAN was typically 30 to 50% narrower than HSE06's, which may itself be too wide.", "With spin–orbit coupling a gap in r²SCAN is usually too narrow, so it needn't be nearer the real one than the gap without."], "values": {"sites": {"Au": {"isomer_shift_mm_per_s": null, "quadrupole_splitting_mm_per_s": -5.89, "Vzz_1e21_V_per_m2": -55.3, "asymmetry": 0.14, "Vzz_axis": "along c (towards a neighbouring O)"}}}, "structure": {"cell": {"a": 3.993, "b": 13.954, "c": 8.786}, "sites": [["Ba", "4c", 0, 0.3153, 0.25], ["La", "4a", 0, 0, 0], ["Au", "4c", 0, 0.6142, 0.25], ["O", "4c", 0, 0.929, 0.25], ["O", "8f", 0, 0.3895, 0.5227]], "relaxed_in": "r²SCAN", "starting_structure": "a calculated one from the Open Quantum Materials Database"}, "ground_state": {"method": "r²SCAN", "program": "dft", "energy_above_hull_meV_per_atom": 70, "magnetic_order": "none"}, "notes_on_the_results": {"notes": ["The parameters are for atoms at rest. Velocities are for the γ ray of 77.3 keV. The splitting has the sign of eQVzz, for the ground level's tabulated quadrupole moment Q of +547 mb (Stone, IAEA, INDC(NDS)-0833, 2021).", "At Au the isomer shift comes out as +4.20 mm/s.", "By Löwdin's projections in the DFT code, Au's d orbitals hold 9.44 electrons, and dxy + dx²−y² − (dxz + dyz)/2 − dz² is +0.40, with z along the axis of Vzz. These counts move charge from anions to cations, so they compare only between sites with like neighbours, and to about 0.03 electron. A positive imbalance makes Vzz more positive, but uneven p orbitals, which aren't counted, often outweigh it.", "The isomer shift is against a source in Pt, from the density at the nucleus by a straight line that is fitted to the measured shifts of 12 sites. It misses those by nearly a fifth of their range, so the shift isn't given as a value."]}, "run_times": {"this_property": ["r²SCAN single point with electric field gradients (12 atoms, 192 k-points): 15 s on 4 vCPUs (Intel Xeon).", "r²SCAN single point (12 atoms, 192 k-points): 19 s on 4 vCPUs (AMD EPYC).", "Together these used 2.3 vCPU-minutes."]}}